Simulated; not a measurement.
{"formula": "Pb4ZrTi3O12", "space_group": "I4mm", "property": "point defect", "of": {"defect": "Ti on Zr's site"}, "method": {"name": "r²SCAN supercell at one k-point, searched from several starting structures in PBEsol, relaxed in VASP, given its energies by single points in our DFT code, corrected for its size, and set against HSE06's band edges", "program": "VASP 6.6.1 for the supercells' structures, with our DFT code for their energies, our DFT code for the band edges and the permittivity, and pydefect 0.10.1 for the correction", "known_error": "This sort of defect wasn't checked systematically, but donors' levels deeper than 0.1 eV were 0.4 eV from measured ones on average, and anion vacancies' 0.6 eV; formation energies were 0.5 eV off for Schottky and Frenkel pairs, nearly all in halides, and a like calculation of neutral oxygen vacancies was 0.8 eV off. All those tests but the oxygen vacancies' had VASP's energies for the supercells, and not our DFT code's. The cells weren't relaxed again in our DFT code, which would usually change the energies only slightly."}, "notes": ["Charges from +4 to −2 were calculated, in a supercell of 80 atoms whose images lie 11.1 Å apart. There, at one mean-value k-point, away from Γ, VASP relaxed 21 defect structures with PBEsol, and then, with r²SCAN, the best at each charge that the defect held. A relaxation stops, often at its first step in the second functional, once it is predicted to gain under 4 meV more in the first or 8 meV in the second, and that gain is counted. One that runs out of steps may have up to 50 meV left. The size correction (after Kumagai and Oba) uses a static permittivity of 20 to 99 by axis.", "Where Ti has a partly filled d or f shell, its levels are less sure, since r²SCAN misplaces such a shell.", "O₂ is taken as no richer than at 1000 K and 1 bar, and all else is at 0 K.", "The remaining notes are on the crystal's structure and ground state.", "The gap in r²SCAN is typically 20 to 30% too narrow, by our tests."], "caution": "Some of these results are doubtful; see the notes after them.", "values": {"host_band_gap_eV": 3.33, "stable_charges": [0], "further_charges_may_be_stable": true, "transition_levels": [], "formation_energy_with_fermi_level_at_valence_band_top_eV": {"+3": null, "+2": null, "0": -0.26, "-2": 6.67}, "formation_energy_with_fermi_level_in_mid_gap_eV": -0.26, "growth_for_these_energies": {"favours_the_defect": "most", "chemical_potentials_from_elements_at_0_K_eV": {"Ti": -8.03, "Zr": -9.03}, "in_equilibrium_with": ["the phases into which the crystal would decompose, in its place", "solid PbTiO₃ from the Materials Project"]}}, "structure": {"cell": {"a": 7.869, "c": 8.669}, "sites": [["Pb", "8c", 0.241, 0.241, 0], ["Zr", "2a", 0, 0, 0.2853], ["Ti", "2a", 0, 0, 0.7703], ["Ti", "4b", 0, 0.5, 0.2744], ["O", "2a", 0, 0, 0.0594], ["O", "2a", 0, 0, 0.5675], ["O", "4b", 0, 0.5, 0.0734], ["O", "8d", 0.2482, 0, 0.8185], ["O", "8d", 0.2601, 0, 0.3261]], "relaxed_in": "r²SCAN", "starting_structure": "an ordered model of a disordered alloy, made by putting other elements into a structure from the Materials Project or the Crystallography Open Database and relaxing it with the learned potential PET-OMat"}, "ground_state": {"method": "r²SCAN", "program": "our DFT code", "energy_above_hull_meV_per_atom": 17, "magnetic_order": "none"}, "notes_on_the_results": {"notes": ["Its formation energy is below zero at every Fermi level, so either the crystal takes up this defect in bulk, or a competing phase that would limit it isn't listed.", "Aligned by the mean electrostatic potential, HSE06's valence-band top lies 0.39 eV below r²SCAN's, and its conduction-band bottom 0.53 eV above r²SCAN's, whose gap is 2.41 eV with the supercell's settings. These values leave out spin–orbit coupling, which narrows the ground state's gap by 0.02 eV. Unless it is said below, a deep level stays put while those edges move, so its depth changes by that edge's shift.", "The formation energies and levels are from single points in our DFT code with r²SCAN, at the same k-point, on the structures that VASP relaxed: the perfect cell's and the defect's at charges of +4, +3, +2, 0, −1 and −2. The elements' energies are our DFT code's too, as the chemical potentials are. The structures, the spins and the orbitals that decide which states count are VASP's. So are r²SCAN's own gap and band edges above.", "The defect came out neutral at every Fermi level, with no level in the gap, but it isn't known whether it can turn positive. It isn't clear whether one of its orbitals shifts with a band edge from r²SCAN to HSE06, which leaves its acceptor level (between 2.78 and 3.33 eV above the valence-band top) unsettled.", "At a charge of 0, it has 5 O at 1.77 to 1.99 Å, where Zr had 5 O at 1.96 to 2.08 Å.", "At a charge of +2 it or the atoms near it can rearrange, but the best such structure that was found didn't come out stable: it has 6 O at 1.82 to 2.11 Å, where Zr had 5 O at 1.96 to 2.08 Å, and lies 0.6 Å off the site, and one O atom has moved 1.4 Å off its site.", "These energies put the crystal 17 meV per atom above its competing phases of other formulas, which is within the functional's error, so it is taken as level with them, which narrows the chemical potentials' range or fixes them.", "These further numbers aren't settled. A state at a charge of −1 isn't counted, since a carrier is too loosely held for this method to be trusted on its energy. If it is counted, then by r²SCAN's own states, at +4, +3, +2, 0, −1 and −2, (0/−1) lies 0.02 eV below the conduction-band bottom. A carrier in a wide orbital is counted from its band edge there, and moves with it from r²SCAN to HSE06. The energy of so spread an electron depends on the cell. At its one k-point, the perfect crystal's lowest empty level lies 0.15 eV above the conduction-band bottom.", "At a charge of +3 and −2, where it isn't stable, the last carriers may be the band's own, which only so small a cell holds near the defect. An electron that might trap itself beside it wasn't sought. Only the nearest neighbours are listed, so longer bonds may be left out. In such a compound of Pb and Ti, HSE06's gap may be too wide as well as too narrow, and the levels' depths err with it. The edges' error also passes into the formation energies of charged states, and of those with a shallow or localised carrier.", "With two or more holes, this defect may have a lower structure than the search found, since the atoms around it can then bond or move in more ways than were tried. So the values that this is likeliest to change aren't given, and the others are for the structures that were found."]}, "run_times": {"this_property": ["Our DFT code, r²SCAN single point, 8 runs: from 10 s (20 atoms, 32 k-points) to 2.7 min (80 atoms, 1 k-point, spin-polarised, charged cell) on 4 vCPUs, summing to 10 min.", "Our DFT code, HSE06 single point (20 atoms, 32 k-points): 41 s on 16 vCPUs (AMD EPYC).", "Our DFT code, r²SCAN single point with band energies (20 atoms, 4×4×4 k-mesh, bands at 4 k-points): 15 s on 4 vCPUs (AMD EPYC).", "Our DFT code, r²SCAN DFPT Γ-point phonons, permittivity and Born charges with their ground state (20 atoms, 75 k-points, 75-point k-mesh for the density and further k-points of its own for the field's response): 69 s on 16 vCPUs (AMD EPYC).", "Our DFT code, r²SCAN DFPT Γ-point phonons with their ground state (20 atoms, 6×6×6 k-mesh): 2.3 min on 16 vCPUs (AMD EPYC).", "pydefect, finite-size charge corrections, 27 runs: 2 to 6 s each on 4 vCPUs, summing to 83 s.", "Its runs, timed or not, include those on the perfect crystal, and any on an element, but not those behind its hull of competing phases."]}}